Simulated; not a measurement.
{"formula": "Ca5Cd3", "space_group": "P4/mmm", "property": "plasma frequency and Fermi velocity", "method": {"name": "r²SCAN", "program": "The DFT code and BoltzTraP2 26.3.1", "known_error": "In our tests on 28 metals, its plasma frequencies missed the measured ones by 13% in the median and were mostly too high, most of all in the magnets Fe and FeSn, at 1.7 and 2.6 times the measured."}, "notes": ["BoltzTraP2 interpolated the bands from 546 irreducible k-points. The sums over the Fermi surface are at 300 K, without spin–orbit coupling. The plasma frequency is Drude's, unscreened. All electrons are taken to have one mean free path λ, which isn't calculated. Correlations that make electrons heavier are left out."], "structure": {"cell": {"a": 3.846, "c": 17.116}, "sites": [["Ca", "1a", 0, 0, 0], ["Ca", "2g", 0, 0, 0.2184], ["Ca", "2h", 0.5, 0.5, 0.3909], ["Cd", "1b", 0, 0, 0.5], ["Cd", "2h", 0.5, 0.5, 0.1119]], "relaxed_in": "r²SCAN", "starting_structure": "a calculated one from the Alexandria database"}, "values": {"plasma_frequency_eV": 4.74, "rms_fermi_velocity_1e5_m_per_s": 5.89, "resistivity_times_mean_free_path_1e-16_ohm_m2": 14.4, "lowest_plasma_frequency_eV": 4.65, "highest_plasma_frequency_eV": 4.79, "resistivity_times_mean_free_path_along_best_axis_1e-16_ohm_m2": 14.2, "resistivity_times_mean_free_path_along_worst_axis_1e-16_ohm_m2": 14.8}, "ground_state": {"method": "r²SCAN", "program": "dft", "energy_above_hull_meV_per_atom": 3, "magnetic_order": "none"}, "notes_on_the_results": {"notes": ["The plasma frequency is 4.79 eV in the ab plane and 4.65 along c, with a root mean square of 4.74. On their own k-mesh, these sums have 0.78 states per eV and atom at the Fermi level.", "The resistivity times λ is 14.2 × 10⁻¹⁶ Ω m² in the ab plane and 14.8 along c, with a harmonic mean of 14.4."]}, "run_times": {"this_property": ["r²SCAN single point with band energies (8 atoms, 196 k-points, bands at 44 k-points): 12 s on 4 vCPUs (Intel Xeon).", "r²SCAN single point with band energies, 6 runs (8 atoms, 196 k-points): from 5 s (bands at 225 k-points) to 15 s (bands at 320 k-points) on 16 vCPUs, summing to 56 s.", "BoltzTraP2, band interpolation and Boltzmann transport, 4 runs (8 atoms): from 8 s (7 bands, 44 irreducible k-points) to 11 s (8 bands, 546 irreducible k-points) on 4 vCPUs (Intel Xeon), summing to 36 s.", "Together these used 18 vCPU-minutes."]}}